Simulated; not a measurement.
{"formula": "CoSbTe", "space_group": "Pmn2_1", "property": "electron–phonon coupling and superconductivity", "method": {"name": "Harmonic phonons and their coupling to the electrons by linear response in r²SCAN, without spin–orbit coupling, and then the isotropic Eliashberg equations, with an assumed μ* of 0.13, the conventional value (arXiv:cond-mat/9604124), which we take at the phonons' root mean square energy", "program": "dft", "known_error": "In our tests on 39 superconductors it gave 0.3 to 5.5 times the measured transition temperature, and typically 1.3 times, on 20 its λ was typically 1.5 times the value inferred from experiment, and a few metals that hardly superconduct, or don't, got transitions of up to 12 K."}, "notes": ["The mesh of phonons stands for a supercell 12 Å wide. The electrons' smearing of 0.4 eV, with which the phonons were calculated, can hide a weak charge-density wave. For the sums over the Fermi surface, the phonons and their coupling were interpolated onto a much denser mesh.", "A transition temperature of zero means that none was found down to 0.1 K."], "caution": "Some of these results are doubtful; see the notes after them.", "structure": {"cell": {"a": 3.851, "b": 5.244, "c": 6.217}, "sites": [["Co", "2a", 0, 0.2482, 0], ["Sb", "2a", 0, 0.4768, 0.359], ["Te", "2a", 0, 0.0329, 0.6346]], "relaxed_in": "r²SCAN", "starting_structure": "a calculated one from the Alexandria database"}, "values": {"electron_phonon_coupling_lambda": 0.07, "lambda_by_the_element_that_moves": {"Co": 0.03, "Sb": 0.02, "Te": 0.02}, "three_lowest_branches_share_of_lambda_percent": 18, "most_strongly_coupled_share_of_the_zone_that_gives_half_of_lambda_percent": 20, "superconducting_temperature_K": 0.0, "superconducting_temperature_at_other_mu_star_K": {"0.10": 0, "0.16": 0}, "superconducting_temperature_anisotropic_K": 0.0, "sommerfeld_coefficient_with_phonon_enhancement_mJ_per_K2_per_mol_of_formula_units": 1.4, "states_of_both_spins_at_fermi_level_per_eV_per_atom": 0.19, "plasma_energy_eV": 1.9, "root_mean_square_fermi_speed_1e6_m_per_s": 0.38, "coupling_weighted_logarithmic_mean_phonon_energy_meV": 20, "coupling_weighted_root_mean_square_phonon_energy_meV": 24, "lambda_times_mean_square_phonon_energy_meV2": 40, "phonon_energy_below_which_half_of_lambda_lies_meV": 28, "highest_phonon_energy_meV": 33}, "ground_state": {"method": "r²SCAN", "program": "dft", "energy_above_hull_meV_per_atom": 0, "magnetic_order": "none"}, "notes_on_the_results": {"notes": ["The density of states is averaged over much less than 0.1 eV, and a mean over that range differs from it.", "With an eighth of the points on the mesh for the Fermi surface, λ comes out within 1%. The full mesh's density of states is within 3% of the converged one. The phonons' own mesh wasn't refined. At q = (0, 0, 0.5), q = (0, 0.5, 0.5), q = (0.5, 0, 0), q = (0.5, 0, 0.5), q = (0.5, 0.5, 0) and q = (0.5, 0.5, 0.5) in the reciprocal axes of the cell that is given, where a distortion would double the primitive cell, the phonons are merely interpolated, so an instability there could be missed."]}, "run_times": {"this_property": ["r²SCAN single point, 2 runs (6 atoms): 10 s (72 k-points) and 50 s (700 k-points) on 4 vCPUs (Intel Xeon).", "r²SCAN relaxation (6 atoms, 280 k-points, 6 steps): 42 s on 4 vCPUs (Intel Xeon).", "r²SCAN relaxation (6 atoms, 700 k-points, 6 steps): 9 s on 16 vCPUs (AMD EPYC).", "r²SCAN DFPT electron–phonon coupling with its ground state, Boltzmann resistivity and Eliashberg equations (6 atoms, 324 k-points, 12-point q-mesh, 6,144-point fine k- and q-mesh): 31 min on 60 vCPUs (Intel Xeon).", "Together these used 31 vCPU-hours."]}}